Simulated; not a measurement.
{"material": "amorphous Zr₀.₈Si₀.₂O₁.₇₁N₀.₁₉ on GaN", "family": "amorphous insulators on GaN and silicon carbide", "design": {"channel": "GaN", "host": "Zr", "guest": "Si", "share": 0.2, "nitrogen": 0.1}, "what": "one periodic stack of amorphous Zr₀.₈Si₀.₂O₁.₇₁N₀.₁₉ and GaN(0001), with two interfaces", "formula": "Ga120Zr30H18N128O73Si8", "method": "Quenched from the melt with the learned potential PET-MAD, and partly relaxed in r²SCAN with the channel's inner planes held. The barriers use this stack's line-up, HSE06 edges for the channel, and dielectric-dependent PBE0 edges for the vibrating glass. The channel is two mirrored halves, whose backs are capped with hydrogen and face each other across a gap.", "check_against_measurements": {"summary": "Barriers for holes were compared with 18 photoemission values from three groups, mostly of simple oxides on GaN. A change of insulator within one group's values was 0.63 eV off, against 1.03 eV for predicting no change, but among the metal oxides alone it was hardly better than predicting no change. Barriers for electrons failed the same check (1.6 eV off, no better than no change), and oxynitrides, the interface's own dipole and the other properties are unchecked.", "properties": {"barrier for holes": {"bar": "missed, with an error in a change of 0.63 eV, where 0.5 was allowed and predicting no change gives 1.03", "least_change_taken_as_resolved": "0.65 eV"}}, "failed": {"barrier for electrons": "an error in a change of 1.63 eV, against a bar of 0.50 and 1.60 for predicting no change"}}, "caveats": ["The hybrid's gaps of these glasses can miss those of real films by about 2 eV either way. Silica's is 9.9 eV against a measured 8.9 (Afanas'ev and Stesmans, 2000), and MgO's barriers on GaN are 2.3 eV for holes and 0.1 for electrons, against a measured 1.2 and 2.8 (Supardan and colleagues, 2019)."], "caution": "Some of these results are doubtful; see the notes after them.", "against_photoemission": "This very pair wasn't compared. In the check's ZrO₂ on GaN, the insulator's conduction edge over the channel's valence edge is 0.32 eV below one group's measured value, and the barrier for holes is 0.75 eV above one group's measured value. Nitrogen moves the valence edge, and this design may miss by another amount.", "quench_ps": 13.8, "barriers_ev": {"electrons": 1.729, "holes": 0.303}, "r2scan_gap_at_one_k_point_ev": 1.724, "largest_force_left_ev_angstrom": 0.082, "structure_from_learned_potential": {"lattice_angstrom": [[9.567, 5.524, 0.0], [-9.567, 5.524, 0.0], [0.0, 0.0, 45.468]], "sites_fractional": [["Ga", 0.9998, 0.4974, 0.6108], ["Ga", 0.1673, 0.8304, 0.6158], ["Ga", 0.0042, 0.002, 0.6181], ["Ga", 0.1675, 0.3311, 0.6174], ["Ga", 0.3366, 0.6645, 0.6197], ["Ga", 0.3402, 0.1717, 0.618], ["Ga", 0.4985, 0.4987, 0.6126], ["Ga", 0.6673, 0.831, 0.618], ["Ga", 0.4945, 0.9972, 0.6175], ["Ga", 0.6631, 0.3415, 0.6189], ["Ga", 0.8351, 0.6675, 0.6169], ["Ga", 0.8298, 0.1643, 0.6178], ["N", 0.17, 0.6634, 0.6032], ["N", 0.331, 0.9989, 0.6026], ["N", 0.1714, 0.1672, 0.6029], ["N", 0.3286, 0.4992, 0.6022], ["N", 0.5004, 0.8338, 0.6036], ["N", 0.5022, 0.3359, 0.6006], ["N", 0.6699, 0.6667, 0.6023], ["N", 0.8328, 0.9987, 0.6036], ["N", 0.6639, 0.1701, 0.606], ["N", 0.8356, 0.501, 0.6023], ["N", 0.0018, 0.8346, 0.6029], ["N", 0.9974, 0.3296, 0.6028], ["Ga", 0.1689, 0.6675, 0.5595], ["Ga", 0.3333, 0.0007, 0.56], ["Ga", 0.1679, 0.1665, 0.5604], ["Ga", 0.3317, 0.5, 0.5597], ["Ga", 0.5002, 0.8333, 0.5606], ["Ga", 0.5, 0.3329, 0.559], ["Ga", 0.6677, 0.6674, 0.5596], ["Ga", 0.8333, 0.9992, 0.5605], ["Ga", 0.6662, 0.1675, 0.5611], ["Ga", 0.8321, 0.5001, 0.5593], ["Ga", 0.0002, 0.8341, 0.5601], ["Ga", 0.9998, 0.3314, 0.5594], ["N", 0.0, 0.5, 0.5459], ["N", 0.1667, 0.8333, 0.5459], ["N", 0.0, 0.0, 0.5459], ["N", 0.1667, 0.3333, 0.5459], ["N", 0.3333, 0.6667, 0.5459], ["N", 0.3333, 0.1667, 0.5459], ["N", 0.5, 0.5, 0.5459], ["N", 0.6667, 0.8333, 0.5459], ["N", 0.5, 0.0, 0.5459], ["N", 0.6667, 0.3333, 0.5459], ["N", 0.8333, 0.6667, 0.5459], ["N", 0.8333, 0.1667, 0.5459], ["Ga", 0.0, 0.5, 0.5028], ["Ga", 0.1667, 0.8333, 0.5028], ["Ga", 0.0, 0.0, 0.5028], ["Ga", 0.1667, 0.3333, 0.5028], ["Ga", 0.3333, 0.6667, 0.5028], ["Ga", 0.3333, 0.1667, 0.5028], ["Ga", 0.5, 0.5, 0.5028], ["Ga", 0.6667, 0.8333, 0.5028], ["Ga", 0.5, 0.0, 0.5028], ["Ga", 0.6667, 0.3333, 0.5028], ["Ga", 0.8333, 0.6667, 0.5028], ["Ga", 0.8333, 0.1667, 0.5028], ["N", 0.1667, 0.6667, 0.4888], ["N", 0.3333, 1.0, 0.4888], ["N", 0.1667, 0.1667, 0.4888], ["N", 0.3333, 0.5, 0.4888], ["N", 0.5, 0.8333, 0.4888], ["N", 0.5, 0.3333, 0.4888], ["N", 0.6667, 0.6667, 0.4888], ["N", 0.8333, 1.0, 0.4888], ["N", 0.6667, 0.1667, 0.4888], ["N", 0.8333, 0.5, 0.4888], ["N", 0.0, 0.8333, 0.4888], ["N", 1.0, 0.3333, 0.4888], ["Ga", 0.1667, 0.6667, 0.4457], ["Ga", 0.3333, 1.0, 0.4457], ["Ga", 0.1667, 0.1667, 0.4457], ["Ga", 0.3333, 0.5, 0.4457], ["Ga", 0.5, 0.8333, 0.4457], ["Ga", 0.5, 0.3333, 0.4457], ["Ga", 0.6667, 0.6667, 0.4457], ["Ga", 0.8333, 1.0, 0.4457], ["Ga", 0.6667, 0.1667, 0.4457], ["Ga", 0.8333, 0.5, 0.4457], ["Ga", 0.0, 0.8333, 0.4457], ["Ga", 1.0, 0.3333, 0.4457], ["N", 0.0, 0.5, 0.4316], ["N", 0.1667, 0.8333, 0.4316], ["N", 0.0, 0.0, 0.4316], ["N", 0.1667, 0.3333, 0.4316], ["N", 0.3333, 0.6667, 0.4316], ["N", 0.3333, 0.1667, 0.4316], ["N", 0.5, 0.5, 0.4316], ["N", 0.6667, 0.8333, 0.4316], ["N", 0.5, 0.0, 0.4316], ["N", 0.6667, 0.3333, 0.4316], ["N", 0.8333, 0.6667, 0.4316], ["N", 0.8333, 0.1667, 0.4316], ["Ga", 0.0, 0.5, 0.3886], ["Ga", 0.1667, 0.8333, 0.3886], ["Ga", 0.0, 0.0, 0.3886], ["Ga", 0.1667, 0.3333, 0.3886], ["Ga", 0.3333, 0.6667, 0.3886], ["Ga", 0.3333, 0.1667, 0.3886], ["Ga", 0.5, 0.5, 0.3886], ["Ga", 0.6667, 0.8333, 0.3886], ["Ga", 0.5, 0.0, 0.3886], ["Ga", 0.6667, 0.3333, 0.3886], ["Ga", 0.8333, 0.6667, 0.3886], ["Ga", 0.8333, 0.1667, 0.3886], ["N", 0.1667, 0.6667, 0.3745], ["N", 0.3333, 1.0, 0.3745], ["N", 0.1667, 0.1667, 0.3745], ["N", 0.3333, 0.5, 0.3745], ["N", 0.5, 0.8333, 0.3745], ["N", 0.5, 0.3333, 0.3745], ["N", 0.6667, 0.6667, 0.3745], ["N", 0.8333, 1.0, 0.3745], ["N", 0.6667, 0.1667, 0.3745], ["N", 0.8333, 0.5, 0.3745], ["N", 0.0, 0.8333, 0.3745], ["N", 1.0, 0.3333, 0.3745], ["H", 0.3333, 1.0, 0.3521], ["H", 0.1667, 0.1667, 0.3521], ["H", 0.3333, 0.5, 0.3521], ["H", 0.5, 0.8333, 0.3521], ["H", 0.6667, 0.6667, 0.3521], ["H", 0.6667, 0.1667, 0.3521], ["H", 0.8333, 0.5, 0.3521], ["H", 0.0, 0.8333, 0.3521], ["H", 1.0, 0.3333, 0.3521], ["Ga", 0.9965, 0.4997, 0.0028], ["Ga", 0.1617, 0.8306, 0.9996], ["Ga", 0.9966, 0.9989, 0.0079], ["Ga", 0.1666, 0.3365, 0.0007], ["Ga", 0.3338, 0.6688, 0.9988], ["Ga", 0.3294, 0.163, 0.9994], ["Ga", 0.4961, 0.4948, 0.9993], ["Ga", 0.6618, 0.8258, 0.9995], ["Ga", 0.5035, 0.9995, 0.9994], ["Ga", 0.6592, 0.3304, 0.9995], ["Ga", 0.8274, 0.6599, 0.0016], ["Ga", 0.8368, 0.1742, 1.0], ["N", 0.1666, 0.6684, 0.0141], ["N", 0.3319, 0.9965, 0.0125], ["N", 0.1642, 0.1665, 0.0145], ["N", 0.3346, 0.5024, 0.0137], ["N", 0.5011, 0.8336, 0.0145], ["N", 0.4928, 0.3285, 0.0144], ["N", 0.6622, 0.6618, 0.0146], ["N", 0.8287, 0.9997, 0.0127], ["N", 0.6671, 0.1674, 0.0142], ["N", 0.8265, 0.4941, 0.0152], ["N", 0.9953, 0.8307, 0.015], ["N", 0.0009, 0.3349, 0.0158], ["Ga", 0.1678, 0.6672, 0.057], ["Ga", 0.3338, 0.9996, 0.0563], ["Ga", 0.1686, 0.1688, 0.058], ["Ga", 0.3345, 0.5014, 0.0567], ["Ga", 0.4998, 0.8334, 0.0569], ["Ga", 0.4997, 0.3332, 0.057], ["Ga", 0.6655, 0.6657, 0.0571], ["Ga", 0.8304, 1.0, 0.0575], ["Ga", 0.6665, 0.167, 0.0568], ["Ga", 0.8318, 0.4983, 0.0576], ["Ga", 0.9997, 0.8312, 0.0583], ["Ga", 0.0002, 0.3334, 0.0578], ["N", 0.0, 0.5, 0.0712], ["N", 0.1667, 0.8333, 0.0712], ["N", 0.0, 0.0, 0.0712], ["N", 0.1667, 0.3333, 0.0712], ["N", 0.3333, 0.6667, 0.0712], ["N", 0.3333, 0.1667, 0.0712], ["N", 0.5, 0.5, 0.0712], ["N", 0.6667, 0.8333, 0.0712], ["N", 0.5, 0.0, 0.0712], ["N", 0.6667, 0.3333, 0.0712], ["N", 0.8333, 0.6667, 0.0712], ["N", 0.8333, 0.1667, 0.0712], ["Ga", 0.0, 0.5, 0.1142], ["Ga", 0.1667, 0.8333, 0.1142], ["Ga", 0.0, 0.0, 0.1142], ["Ga", 0.1667, 0.3333, 0.1142], ["Ga", 0.3333, 0.6667, 0.1142], ["Ga", 0.3333, 0.1667, 0.1142], ["Ga", 0.5, 0.5, 0.1142], ["Ga", 0.6667, 0.8333, 0.1142], ["Ga", 0.5, 0.0, 0.1142], ["Ga", 0.6667, 0.3333, 0.1142], ["Ga", 0.8333, 0.6667, 0.1142], ["Ga", 0.8333, 0.1667, 0.1142], ["N", 0.1667, 0.6667, 0.1283], ["N", 0.3333, 1.0, 0.1283], ["N", 0.1667, 0.1667, 0.1283], ["N", 0.3333, 0.5, 0.1283], ["N", 0.5, 0.8333, 0.1283], ["N", 0.5, 0.3333, 0.1283], ["N", 0.6667, 0.6667, 0.1283], ["N", 0.8333, 1.0, 0.1283], ["N", 0.6667, 0.1667, 0.1283], ["N", 0.8333, 0.5, 0.1283], ["N", 0.0, 0.8333, 0.1283], ["N", 1.0, 0.3333, 0.1283], ["Ga", 0.1667, 0.6667, 0.1714], ["Ga", 0.3333, 1.0, 0.1714], ["Ga", 0.1667, 0.1667, 0.1714], ["Ga", 0.3333, 0.5, 0.1714], ["Ga", 0.5, 0.8333, 0.1714], ["Ga", 0.5, 0.3333, 0.1714], ["Ga", 0.6667, 0.6667, 0.1714], ["Ga", 0.8333, 1.0, 0.1714], ["Ga", 0.6667, 0.1667, 0.1714], ["Ga", 0.8333, 0.5, 0.1714], ["Ga", 0.0, 0.8333, 0.1714], ["Ga", 1.0, 0.3333, 0.1714], ["N", 0.0, 0.5, 0.1854], ["N", 0.1667, 0.8333, 0.1854], ["N", 0.0, 0.0, 0.1854], ["N", 0.1667, 0.3333, 0.1854], ["N", 0.3333, 0.6667, 0.1854], ["N", 0.3333, 0.1667, 0.1854], ["N", 0.5, 0.5, 0.1854], ["N", 0.6667, 0.8333, 0.1854], ["N", 0.5, 0.0, 0.1854], ["N", 0.6667, 0.3333, 0.1854], ["N", 0.8333, 0.6667, 0.1854], ["N", 0.8333, 0.1667, 0.1854], ["Ga", 0.0, 0.5, 0.2285], ["Ga", 0.1667, 0.8333, 0.2285], ["Ga", 0.0, 0.0, 0.2285], ["Ga", 0.1667, 0.3333, 0.2285], ["Ga", 0.3333, 0.6667, 0.2285], ["Ga", 0.3333, 0.1667, 0.2285], ["Ga", 0.5, 0.5, 0.2285], ["Ga", 0.6667, 0.8333, 0.2285], ["Ga", 0.5, 0.0, 0.2285], ["Ga", 0.6667, 0.3333, 0.2285], ["Ga", 0.8333, 0.6667, 0.2285], ["Ga", 0.8333, 0.1667, 0.2285], ["N", 0.1667, 0.6667, 0.2426], ["N", 0.3333, 1.0, 0.2426], ["N", 0.1667, 0.1667, 0.2426], ["N", 0.3333, 0.5, 0.2426], ["N", 0.5, 0.8333, 0.2426], ["N", 0.5, 0.3333, 0.2426], ["N", 0.6667, 0.6667, 0.2426], ["N", 0.8333, 1.0, 0.2426], ["N", 0.6667, 0.1667, 0.2426], ["N", 0.8333, 0.5, 0.2426], ["N", 0.0, 0.8333, 0.2426], ["N", 1.0, 0.3333, 0.2426], ["H", 0.3333, 1.0, 0.265], ["H", 0.1667, 0.1667, 0.265], ["H", 0.3333, 0.5, 0.265], ["H", 0.5, 0.8333, 0.265], ["H", 0.6667, 0.6667, 0.265], ["H", 0.6667, 0.1667, 0.265], ["H", 0.8333, 0.5, 0.265], ["H", 0.0, 0.8333, 0.265], ["H", 1.0, 0.3333, 0.265], ["O", 0.1676, 0.5088, 0.8613], ["Zr", 0.5127, 0.8355, 0.9342], ["O", 0.8068, 0.1667, 0.8618], ["O", 0.5943, 0.4614, 0.9026], ["N", 0.4173, 0.2101, 0.6556], ["O", 0.1489, 0.1022, 0.7411], ["O", 0.1306, 0.7869, 0.7687], ["O", 0.6525, 0.7936, 0.9593], ["O", 0.4528, 0.521, 0.8516], ["O", 0.5519, 0.1964, 0.9057], ["O", 0.7148, 0.5175, 0.7041], ["O", 0.3203, 0.3659, 0.9068], ["Zr", 0.9844, 0.6563, 0.9329], ["Zr", 0.6607, 0.6318, 0.9334], ["Zr", 0.1457, 0.9923, 0.9303], ["N", 0.106, 0.8226, 0.9008], ["O", 0.7058, 0.0239, 0.914], ["O", 0.3014, 0.1149, 0.9042], ["Si", 0.2388, 0.1202, 0.8431], ["Zr", 0.3044, 0.7913, 0.6848], ["O", 0.7008, 0.8635, 0.723], ["Zr", 0.341, 0.8774, 0.753], ["N", 0.7052, 0.1204, 0.8038], ["Zr", 0.0001, 0.6028, 0.7437], ["O", 0.5466, 0.0075, 0.9595], ["O", 0.1708, 0.7117, 0.8325], ["Zr", 0.9362, 0.3907, 0.8679], ["Zr", 0.7182, 0.6835, 0.7292], ["Si", 0.9975, 0.1596, 0.6694], ["O", 0.8802, 0.6849, 0.657], ["Zr", 0.9131, 0.0228, 0.7387], ["O", 0.9734, 0.6535, 0.7017], ["Zr", 0.5971, 0.4281, 0.8536], ["O", 0.6078, 0.6369, 0.7653], ["O", 0.6418, 0.7689, 0.8159], ["O", 0.4778, 0.8026, 0.8516], ["O", 0.0509, 0.4935, 0.7744], ["O", 0.3683, 0.3789, 0.7694], ["O", 0.2394, 0.9748, 0.8532], ["Zr", 0.1671, 0.8756, 0.8085], ["N", 0.7548, 0.1039, 0.7398], ["N", 0.3597, 0.668, 0.662], ["O", 0.3644, 0.0671, 0.7527], ["O", 0.5367, 0.0608, 0.8475], ["Si", 0.5018, 0.6492, 0.6699], ["O", 0.12, 0.5805, 0.9143], ["O", 0.5899, 0.1915, 0.6938], ["O", 0.6415, 0.7826, 0.6571], ["N", 0.0114, 0.0155, 0.6599], ["O", 0.1284, 0.3008, 0.6565], ["Zr", 0.5175, 0.3894, 0.6838], ["Si", 0.6179, 0.9406, 0.7347], ["O", 0.5066, 0.4746, 0.9584], ["Zr", 0.1908, 0.7052, 0.8785], ["O", 0.4717, 0.5014, 0.6529], ["O", 0.229, 0.3812, 0.8156], ["Zr", 0.8826, 0.069, 0.8926], ["Zr", 0.602, 0.7294, 0.8616], ["O", 0.0362, 0.2925, 0.8942], ["O", 0.4807, 0.9084, 0.7145], ["O", 0.8857, 0.4224, 0.6761], ["Zr", 0.7966, 0.2434, 0.7014], ["Zr", 0.4528, 0.5312, 0.7983], ["O", 0.8477, 0.1548, 0.6584], ["Zr", 0.1914, 0.2253, 0.7815], ["O", 0.1131, 0.8285, 0.9598], ["Zr", 0.4447, 0.3012, 0.9273], ["O", 0.9955, 0.5153, 0.9627], ["Zr", 0.1594, 0.5333, 0.8126], ["Si", 0.435, 0.0962, 0.6769], ["O", 0.7166, 0.3299, 0.8482], ["Zr", 0.0436, 0.8684, 0.6817], ["Zr", 0.0405, 0.3867, 0.9364], ["O", 0.8442, 0.633, 0.7601], ["O", 0.1621, 0.3548, 0.9614], ["O", 0.8504, 0.356, 0.9119], ["O", 0.528, 0.8745, 0.7649], ["O", 0.9611, 0.7854, 0.8237], ["O", 0.6893, 0.4378, 0.6543], ["O", 0.3653, 0.9115, 0.7985], ["O", 0.3912, 0.2694, 0.7154], ["O", 0.732, 0.6353, 0.8568], ["Zr", 0.9315, 0.768, 0.8701], ["O", 0.3805, 0.86, 0.9013], ["O", 0.8415, 0.6959, 0.9105], ["Zr", 0.5317, 0.8949, 0.8112], ["O", 0.1632, 0.7984, 0.6562], ["O", 0.2974, 0.148, 0.9594], ["O", 0.3952, 0.2509, 0.8519], ["O", 0.3607, 0.7075, 0.9596], ["N", 0.2762, 0.9964, 0.6983], ["O", 0.8256, 0.8926, 0.8702], ["Zr", 0.694, 0.1957, 0.9348], ["Zr", 0.8633, 0.2636, 0.7754], ["N", 0.1988, 0.0819, 0.8077], ["O", 0.86, 0.378, 0.7366], ["O", 0.6166, 0.496, 0.8113], ["O", 0.9229, 0.8596, 0.7155], ["O", 0.6206, 0.2992, 0.9597], ["O", 0.819, 0.6407, 0.9618], ["O", 0.8589, 0.8854, 0.7722], ["O", 0.1303, 0.1536, 0.861], ["O", 0.3634, 0.6543, 0.7987], ["O", 0.9551, 0.3701, 0.8232], ["Si", 0.2921, 0.1113, 0.7268], ["O", 0.4519, 0.9758, 0.6583], ["Zr", 0.2453, 0.3676, 0.869], ["Zr", 0.4122, 0.0368, 0.882], ["Zr", 0.7833, 0.7134, 0.7968], ["O", 0.5647, 0.7141, 0.9065], ["O", 0.9914, 0.0274, 0.9232], ["O", 0.9966, 0.1926, 0.7709], ["O", 0.97, 0.1758, 0.7041], ["Si", 0.8363, 0.541, 0.6783], ["O", 0.9621, 0.5898, 0.871], ["Si", 0.6975, 0.1756, 0.8379], ["O", 0.5311, 0.5981, 0.7018], ["O", 0.8633, 0.2216, 0.9602], ["O", 0.2173, 0.7085, 0.7248]]}, "structure_after_r2scan": {"lattice_angstrom": [[9.567, 5.524, 0.0], [-9.567, 5.524, 0.0], [0.0, 0.0, 45.468]], "sites_fractional": [["Ga", 0.9991, 0.497, 0.612], ["Ga", 0.1675, 0.8305, 0.6161], ["Ga", 0.0048, 0.0026, 0.6181], ["Ga", 0.1677, 0.3313, 0.6172], ["Ga", 0.337, 0.6651, 0.6197], ["Ga", 0.3414, 0.1725, 0.6182], ["Ga", 0.499, 0.4995, 0.6128], ["Ga", 0.6674, 0.8314, 0.6179], ["Ga", 0.4947, 0.9978, 0.6177], ["Ga", 0.6627, 0.3418, 0.6191], ["Ga", 0.8352, 0.6677, 0.6169], ["Ga", 0.8303, 0.1646, 0.6178], ["N", 0.1696, 0.6631, 0.6034], ["N", 0.3314, 0.9992, 0.6028], ["N", 0.1721, 0.1678, 0.6029], ["N", 0.3292, 0.4997, 0.6022], ["N", 0.5008, 0.8347, 0.6036], ["N", 0.5027, 0.3372, 0.6006], ["N", 0.6702, 0.6673, 0.6022], ["N", 0.8331, 0.9991, 0.6036], ["N", 0.6642, 0.1703, 0.606], ["N", 0.836, 0.5015, 0.6024], ["N", 0.0023, 0.8349, 0.603], ["N", 0.9976, 0.3301, 0.6028], ["Ga", 0.1686, 0.6672, 0.5598], ["Ga", 0.3333, 0.0008, 0.5602], ["Ga", 0.168, 0.1666, 0.5605], ["Ga", 0.3318, 0.5, 0.5598], ["Ga", 0.5002, 0.8336, 0.5607], ["Ga", 0.5001, 0.3331, 0.5591], ["Ga", 0.6678, 0.6674, 0.5597], ["Ga", 0.8333, 0.9993, 0.5606], ["Ga", 0.666, 0.1675, 0.5613], ["Ga", 0.8324, 0.5001, 0.5596], ["Ga", 0.0004, 0.8343, 0.5603], ["Ga", 0.9999, 0.3318, 0.5596], ["N", 0.0, 0.5, 0.5459], ["N", 0.1667, 0.8333, 0.5459], ["N", 0.0, 0.0, 0.5459], ["N", 0.1667, 0.3333, 0.5459], ["N", 0.3333, 0.6667, 0.5459], ["N", 0.3333, 0.1667, 0.5459], ["N", 0.5, 0.5, 0.5459], ["N", 0.6667, 0.8333, 0.5459], ["N", 0.5, 0.0, 0.5459], ["N", 0.6667, 0.3333, 0.5459], ["N", 0.8333, 0.6667, 0.5459], ["N", 0.8333, 0.1667, 0.5459], ["Ga", 0.0, 0.5, 0.5028], ["Ga", 0.1667, 0.8333, 0.5028], ["Ga", 0.0, 0.0, 0.5028], ["Ga", 0.1667, 0.3333, 0.5028], ["Ga", 0.3333, 0.6667, 0.5028], ["Ga", 0.3333, 0.1667, 0.5028], ["Ga", 0.5, 0.5, 0.5028], ["Ga", 0.6667, 0.8333, 0.5028], ["Ga", 0.5, 0.0, 0.5028], ["Ga", 0.6667, 0.3333, 0.5028], ["Ga", 0.8333, 0.6667, 0.5028], ["Ga", 0.8333, 0.1667, 0.5028], ["N", 0.1667, 0.6667, 0.4888], ["N", 0.3333, 1.0, 0.4888], ["N", 0.1667, 0.1667, 0.4888], ["N", 0.3333, 0.5, 0.4888], ["N", 0.5, 0.8333, 0.4888], ["N", 0.5, 0.3333, 0.4888], ["N", 0.6667, 0.6667, 0.4888], ["N", 0.8333, 1.0, 0.4888], ["N", 0.6667, 0.1667, 0.4888], ["N", 0.8333, 0.5, 0.4888], ["N", 0.0, 0.8333, 0.4888], ["N", 1.0, 0.3333, 0.4888], ["Ga", 0.1667, 0.6667, 0.4457], ["Ga", 0.3333, 1.0, 0.4457], ["Ga", 0.1667, 0.1667, 0.4457], ["Ga", 0.3333, 0.5, 0.4457], ["Ga", 0.5, 0.8333, 0.4457], ["Ga", 0.5, 0.3333, 0.4457], ["Ga", 0.6667, 0.6667, 0.4457], ["Ga", 0.8333, 1.0, 0.4457], ["Ga", 0.6667, 0.1667, 0.4457], ["Ga", 0.8333, 0.5, 0.4457], ["Ga", 0.0, 0.8333, 0.4457], ["Ga", 1.0, 0.3333, 0.4457], ["N", 0.0, 0.5, 0.4316], ["N", 0.1667, 0.8333, 0.4316], ["N", 0.0, 0.0, 0.4316], ["N", 0.1667, 0.3333, 0.4316], ["N", 0.3333, 0.6667, 0.4316], ["N", 0.3333, 0.1667, 0.4316], ["N", 0.5, 0.5, 0.4316], ["N", 0.6667, 0.8333, 0.4316], ["N", 0.5, 0.0, 0.4316], ["N", 0.6667, 0.3333, 0.4316], ["N", 0.8333, 0.6667, 0.4316], ["N", 0.8333, 0.1667, 0.4316], ["Ga", 0.0, 0.5, 0.3886], ["Ga", 0.1667, 0.8333, 0.3886], ["Ga", 0.0, 0.0, 0.3886], ["Ga", 0.1667, 0.3333, 0.3886], ["Ga", 0.3333, 0.6667, 0.3886], ["Ga", 0.3333, 0.1667, 0.3886], ["Ga", 0.5, 0.5, 0.3886], ["Ga", 0.6667, 0.8333, 0.3886], ["Ga", 0.5, 0.0, 0.3886], ["Ga", 0.6667, 0.3333, 0.3886], ["Ga", 0.8333, 0.6667, 0.3886], ["Ga", 0.8333, 0.1667, 0.3886], ["N", 0.1667, 0.6667, 0.3745], ["N", 0.3333, 1.0, 0.3745], ["N", 0.1667, 0.1667, 0.3745], ["N", 0.3333, 0.5, 0.3745], ["N", 0.5, 0.8333, 0.3745], ["N", 0.5, 0.3333, 0.3745], ["N", 0.6667, 0.6667, 0.3745], ["N", 0.8333, 1.0, 0.3745], ["N", 0.6667, 0.1667, 0.3745], ["N", 0.8333, 0.5, 0.3745], ["N", 0.0, 0.8333, 0.3745], ["N", 1.0, 0.3333, 0.3745], ["H", 0.3333, 1.0, 0.3521], ["H", 0.1667, 0.1667, 0.3521], ["H", 0.3333, 0.5, 0.3521], ["H", 0.5, 0.8333, 0.3521], ["H", 0.6667, 0.6667, 0.3521], ["H", 0.6667, 0.1667, 0.3521], ["H", 0.8333, 0.5, 0.3521], ["H", 0.0, 0.8333, 0.3521], ["H", 1.0, 0.3333, 0.3521], ["Ga", 0.9978, 0.5003, 0.0024], ["Ga", 0.1635, 0.8317, 0.9993], ["Ga", 0.998, 0.9996, 0.0073], ["Ga", 0.168, 0.3374, 0.0004], ["Ga", 0.3356, 0.6696, 0.9983], ["Ga", 0.3311, 0.1638, 0.9991], ["Ga", 0.4979, 0.4955, 0.9988], ["Ga", 0.6635, 0.8263, 0.9992], ["Ga", 0.5057, 0.0001, 0.9991], ["Ga", 0.6605, 0.3306, 0.9991], ["Ga", 0.829, 0.6604, 0.0014], ["Ga", 0.8381, 0.175, 0.9997], ["N", 0.1683, 0.6693, 0.0139], ["N", 0.3339, 0.9973, 0.0124], ["N", 0.1658, 0.1672, 0.0143], ["N", 0.3364, 0.5033, 0.0135], ["N", 0.5027, 0.8341, 0.0143], ["N", 0.4944, 0.3292, 0.0142], ["N", 0.6637, 0.6622, 0.0145], ["N", 0.8301, 0.0005, 0.0127], ["N", 0.6685, 0.168, 0.0141], ["N", 0.8278, 0.4944, 0.0151], ["N", 0.9969, 0.8314, 0.0149], ["N", 0.0023, 0.3358, 0.0156], ["Ga", 0.1679, 0.6673, 0.0568], ["Ga", 0.3341, 0.9997, 0.0562], ["Ga", 0.1687, 0.1689, 0.0577], ["Ga", 0.3347, 0.5015, 0.0564], ["Ga", 0.4999, 0.8334, 0.0567], ["Ga", 0.4998, 0.3334, 0.0567], ["Ga", 0.6655, 0.6656, 0.0569], ["Ga", 0.8304, 0.0, 0.0572], ["Ga", 0.6666, 0.1672, 0.0566], ["Ga", 0.8318, 0.4982, 0.0574], ["Ga", 0.9997, 0.8313, 0.058], ["Ga", 0.0003, 0.3337, 0.0576], ["N", 0.0, 0.5, 0.0712], ["N", 0.1667, 0.8333, 0.0712], ["N", 0.0, 0.0, 0.0712], ["N", 0.1667, 0.3333, 0.0712], ["N", 0.3333, 0.6667, 0.0712], ["N", 0.3333, 0.1667, 0.0712], ["N", 0.5, 0.5, 0.0712], ["N", 0.6667, 0.8333, 0.0712], ["N", 0.5, 0.0, 0.0712], ["N", 0.6667, 0.3333, 0.0712], ["N", 0.8333, 0.6667, 0.0712], ["N", 0.8333, 0.1667, 0.0712], ["Ga", 0.0, 0.5, 0.1142], ["Ga", 0.1667, 0.8333, 0.1142], ["Ga", 0.0, 0.0, 0.1142], ["Ga", 0.1667, 0.3333, 0.1142], ["Ga", 0.3333, 0.6667, 0.1142], ["Ga", 0.3333, 0.1667, 0.1142], ["Ga", 0.5, 0.5, 0.1142], ["Ga", 0.6667, 0.8333, 0.1142], ["Ga", 0.5, 0.0, 0.1142], ["Ga", 0.6667, 0.3333, 0.1142], ["Ga", 0.8333, 0.6667, 0.1142], ["Ga", 0.8333, 0.1667, 0.1142], ["N", 0.1667, 0.6667, 0.1283], ["N", 0.3333, 1.0, 0.1283], ["N", 0.1667, 0.1667, 0.1283], ["N", 0.3333, 0.5, 0.1283], ["N", 0.5, 0.8333, 0.1283], ["N", 0.5, 0.3333, 0.1283], ["N", 0.6667, 0.6667, 0.1283], ["N", 0.8333, 1.0, 0.1283], ["N", 0.6667, 0.1667, 0.1283], ["N", 0.8333, 0.5, 0.1283], ["N", 0.0, 0.8333, 0.1283], ["N", 1.0, 0.3333, 0.1283], ["Ga", 0.1667, 0.6667, 0.1714], ["Ga", 0.3333, 1.0, 0.1714], ["Ga", 0.1667, 0.1667, 0.1714], ["Ga", 0.3333, 0.5, 0.1714], ["Ga", 0.5, 0.8333, 0.1714], ["Ga", 0.5, 0.3333, 0.1714], ["Ga", 0.6667, 0.6667, 0.1714], ["Ga", 0.8333, 1.0, 0.1714], ["Ga", 0.6667, 0.1667, 0.1714], ["Ga", 0.8333, 0.5, 0.1714], ["Ga", 0.0, 0.8333, 0.1714], ["Ga", 1.0, 0.3333, 0.1714], ["N", 0.0, 0.5, 0.1854], ["N", 0.1667, 0.8333, 0.1854], ["N", 0.0, 0.0, 0.1854], ["N", 0.1667, 0.3333, 0.1854], ["N", 0.3333, 0.6667, 0.1854], ["N", 0.3333, 0.1667, 0.1854], ["N", 0.5, 0.5, 0.1854], ["N", 0.6667, 0.8333, 0.1854], ["N", 0.5, 0.0, 0.1854], ["N", 0.6667, 0.3333, 0.1854], ["N", 0.8333, 0.6667, 0.1854], ["N", 0.8333, 0.1667, 0.1854], ["Ga", 0.0, 0.5, 0.2285], ["Ga", 0.1667, 0.8333, 0.2285], ["Ga", 0.0, 0.0, 0.2285], ["Ga", 0.1667, 0.3333, 0.2285], ["Ga", 0.3333, 0.6667, 0.2285], ["Ga", 0.3333, 0.1667, 0.2285], ["Ga", 0.5, 0.5, 0.2285], ["Ga", 0.6667, 0.8333, 0.2285], ["Ga", 0.5, 0.0, 0.2285], ["Ga", 0.6667, 0.3333, 0.2285], ["Ga", 0.8333, 0.6667, 0.2285], ["Ga", 0.8333, 0.1667, 0.2285], ["N", 0.1667, 0.6667, 0.2426], ["N", 0.3333, 1.0, 0.2426], ["N", 0.1667, 0.1667, 0.2426], ["N", 0.3333, 0.5, 0.2426], ["N", 0.5, 0.8333, 0.2426], ["N", 0.5, 0.3333, 0.2426], ["N", 0.6667, 0.6667, 0.2426], ["N", 0.8333, 1.0, 0.2426], ["N", 0.6667, 0.1667, 0.2426], ["N", 0.8333, 0.5, 0.2426], ["N", 0.0, 0.8333, 0.2426], ["N", 1.0, 0.3333, 0.2426], ["H", 0.3333, 1.0, 0.265], ["H", 0.1667, 0.1667, 0.265], ["H", 0.3333, 0.5, 0.265], ["H", 0.5, 0.8333, 0.265], ["H", 0.6667, 0.6667, 0.265], ["H", 0.6667, 0.1667, 0.265], ["H", 0.8333, 0.5, 0.265], ["H", 0.0, 0.8333, 0.265], ["H", 1.0, 0.3333, 0.265], ["O", 0.1724, 0.5109, 0.861], ["Zr", 0.5168, 0.8358, 0.9338], ["O", 0.8087, 0.1694, 0.8618], ["O", 0.597, 0.4621, 0.9025], ["N", 0.4225, 0.2125, 0.6554], ["O", 0.1526, 0.1061, 0.741], ["O", 0.1342, 0.7916, 0.7688], ["O", 0.6569, 0.7948, 0.9592], ["O", 0.4572, 0.5276, 0.8515], ["O", 0.5522, 0.1946, 0.9055], ["O", 0.7171, 0.5202, 0.7039], ["O", 0.3241, 0.369, 0.9066], ["Zr", 0.9887, 0.6585, 0.9328], ["Zr", 0.6656, 0.6332, 0.9331], ["Zr", 0.1492, 0.994, 0.9298], ["N", 0.1117, 0.8253, 0.9003], ["O", 0.7103, 0.025, 0.9137], ["O", 0.3034, 0.1179, 0.9038], ["Si", 0.2381, 0.1245, 0.8427], ["Zr", 0.3054, 0.7909, 0.6849], ["O", 0.7043, 0.8679, 0.7232], ["Zr", 0.3445, 0.8798, 0.7533], ["N", 0.7067, 0.1245, 0.8042], ["Zr", 0.0044, 0.6073, 0.7439], ["O", 0.55, 0.0073, 0.9594], ["O", 0.1774, 0.7174, 0.8331], ["Zr", 0.9395, 0.393, 0.8678], ["Zr", 0.7205, 0.6868, 0.7292], ["Si", 0.9987, 0.1602, 0.6694], ["O", 0.8823, 0.6873, 0.6569], ["Zr", 0.9157, 0.0266, 0.7389], ["O", 0.9754, 0.6543, 0.7014], ["Zr", 0.5984, 0.4315, 0.8533], ["O", 0.6109, 0.6413, 0.7653], ["O", 0.6455, 0.7729, 0.8157], ["O", 0.4817, 0.8066, 0.8514], ["O", 0.0513, 0.4972, 0.7749], ["O", 0.3716, 0.3826, 0.7692], ["O", 0.2449, 0.9834, 0.8528], ["Zr", 0.1715, 0.8805, 0.8087], ["N", 0.7573, 0.1088, 0.7395], ["N", 0.3609, 0.6689, 0.6619], ["O", 0.3674, 0.0692, 0.7529], ["O", 0.5382, 0.0647, 0.8479], ["Si", 0.5029, 0.6504, 0.6699], ["O", 0.1201, 0.5792, 0.914], ["O", 0.5938, 0.1934, 0.6935], ["O", 0.6428, 0.7832, 0.6569], ["N", 0.0116, 0.0155, 0.6599], ["O", 0.1296, 0.3013, 0.6563], ["Zr", 0.5204, 0.3924, 0.6839], ["Si", 0.6208, 0.945, 0.7348], ["O", 0.5104, 0.476, 0.9582], ["Zr", 0.1964, 0.7045, 0.8786], ["O", 0.472, 0.5022, 0.6529], ["O", 0.2318, 0.3853, 0.8152], ["Zr", 0.8878, 0.0711, 0.8918], ["Zr", 0.6068, 0.7344, 0.8613], ["O", 0.0401, 0.2951, 0.8942], ["O", 0.4821, 0.9093, 0.7147], ["O", 0.8872, 0.4246, 0.6747], ["Zr", 0.8018, 0.2472, 0.7013], ["Zr", 0.4559, 0.5351, 0.798], ["O", 0.8489, 0.1554, 0.6584], ["Zr", 0.1932, 0.2304, 0.7812], ["O", 0.1161, 0.8307, 0.9597], ["Zr", 0.4475, 0.3023, 0.9271], ["O", 0.9985, 0.5162, 0.9625], ["Zr", 0.1635, 0.5379, 0.8127], ["Si", 0.4376, 0.0981, 0.6772], ["O", 0.7186, 0.3334, 0.8485], ["Zr", 0.0448, 0.8704, 0.6821], ["Zr", 0.042, 0.3863, 0.9362], ["O", 0.8477, 0.6387, 0.7599], ["O", 0.1641, 0.3549, 0.9612], ["O", 0.8524, 0.3563, 0.9119], ["O", 0.5336, 0.8805, 0.7652], ["O", 0.9645, 0.7878, 0.8235], ["O", 0.6903, 0.4405, 0.6541], ["O", 0.3692, 0.9153, 0.7986], ["O", 0.3956, 0.271, 0.7153], ["O", 0.7345, 0.637, 0.8566], ["Zr", 0.9345, 0.7682, 0.8697], ["O", 0.3842, 0.8594, 0.9012], ["O", 0.8452, 0.6939, 0.9101], ["Zr", 0.5367, 0.9019, 0.8113], ["O", 0.1648, 0.8002, 0.6564], ["O", 0.3007, 0.1489, 0.9592], ["O", 0.3894, 0.2624, 0.8514], ["O", 0.3642, 0.7068, 0.9592], ["N", 0.2778, 0.9993, 0.6983], ["O", 0.8298, 0.8941, 0.87], ["Zr", 0.6959, 0.1953, 0.9343], ["Zr", 0.8656, 0.269, 0.7758], ["N", 0.2008, 0.0857, 0.8071], ["O", 0.8672, 0.3836, 0.7359], ["O", 0.6188, 0.4985, 0.8112], ["O", 0.9247, 0.8618, 0.7157], ["O", 0.6223, 0.2977, 0.9595], ["O", 0.822, 0.6411, 0.9617], ["O", 0.8625, 0.8906, 0.7724], ["O", 0.127, 0.154, 0.8607], ["O", 0.3645, 0.6567, 0.7979], ["O", 0.9581, 0.3747, 0.8233], ["Si", 0.2953, 0.1135, 0.727], ["O", 0.4516, 0.976, 0.6585], ["Zr", 0.25, 0.3691, 0.8687], ["Zr", 0.411, 0.0345, 0.8822], ["Zr", 0.787, 0.7183, 0.7967], ["O", 0.5702, 0.7162, 0.9063], ["O", 0.9943, 0.0282, 0.923], ["O", 0.9981, 0.198, 0.7705], ["O", 0.9735, 0.1784, 0.704], ["Si", 0.8382, 0.5433, 0.6781], ["O", 0.9671, 0.5917, 0.8705], ["Si", 0.6987, 0.1791, 0.8384], ["O", 0.5336, 0.6015, 0.7017], ["O", 0.8651, 0.2223, 0.9601], ["O", 0.2198, 0.7107, 0.7251]]}, "definitions": "The barrier for holes is the channel's valence edge less the insulator's, and that for electrons is the insulator's conduction edge less the channel's. By our own rule, the glass's valence edge passes over one filled level for every 20 anions, which in oxides usually puts it 0.2 to 0.7 eV under the highest, and with nitrogen can put it further. Its conduction edge passes over up to as many empty levels that are spread over fewer than ten atoms.", "notes_on_the_results": {"known_limit": "Against 12 measured cases on GaN and SiC, ten of this method's conduction edges were within about 0.8 eV, as often high as low. MgO's was about 3 eV too low, and that of an oxide of Al and Ti 1.5 eV too high. So a change in the barrier for electrons between insulators was no better than predicting none. "}, "run_times": ["r²SCAN and HSE06 on the channel's crystal (4 atoms): 11 s on 16 vCPUs (Intel Xeon).", "melt, quench and vibrations of the glass with PET-MAD, 6 runs (102 atoms): 1,343 to 1,429 s each on 4 vCPUs (AMD EPYC).", "r²SCAN relaxation of the glass in the DFT code, 6 runs (102 atoms): 193 to 798 s each on 16 vCPUs (AMD EPYC, Intel Xeon).", "levels of the glass in the DFT code, once with HSE06 and twice with dielectric-dependent PBE0, 6 runs (102 atoms): 221 to 523 s each on 16 vCPUs (AMD EPYC, Intel Xeon).", "melt and quench of the insulator on the channel with PET-MAD, 10 runs (287 atoms): 958 to 1,944 s each on 16 vCPUs (AMD EPYC).", "r²SCAN relaxation of the stack in the DFT code, 10 runs (377 atoms): 375 to 683 s each on 16 vCPUs (AMD EPYC)."]}